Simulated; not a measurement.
{"formula": "Mg3Al2Si3O12", "space_group": "Ia-3d", "property": "orbital make-up of the electronic states", "method": {"name": "r²SCAN, with Löwdin's projections of the states", "program": "our DFT code", "known_error": "In our tests on 61 crystals, our DFT code and VASP agreed within 0.05 eV on a centre and 1 point on a share nine times in ten, but another choice of orbitals often changes a share by 10 to 60% of itself, and typically moves a centre by 0.1 eV, or by 0.3 for an early metal's d and 0.7 for a metal's p."}, "notes": ["Our DFT code projects the states on free atoms' orbitals, made orthogonal by Löwdin's method, and our own script averages over energy, so counts and shares are approximate.", "A shell's centre is the mean energy of the middle 80% of its filled states, over all its element's atoms, and its marks are the means around their 10% and 90% points. Its count includes its share of the bonds, so a formally empty shell has one too.", "What a shell has below the lowest energy that is counted, as in the 2s bands of N, O and F, is left out, so its count can be short.", "Energies are from the valence-band top, and states are counted down to −12 eV. A shell may have gaps between its marks, so its centre is a mean and needn't be a level. Weight in a distant band can pull a mark far out, and the centre too.", "The shares of the highest filled and the lowest empty state are means over any states that are degenerate with them. Those within 0.3 eV can differ, since a flatter band nearby can outweigh that state.", "The remaining notes are on the crystal's structure and ground state.", "The gap in r²SCAN is typically 20 to 30% too narrow, by our tests."], "caution": "Some of these results are doubtful; see the notes after them.", "values": {"filled_shells": {"Al 3p": {"electrons_per_atom": 0.7, "centre_eV": -4.44, "lower_mark_eV": -6.5, "upper_mark_eV": -2.2}, "Si 3p": {"electrons_per_atom": 0.9, "centre_eV": -4.27, "lower_mark_eV": -5.7, "upper_mark_eV": -2.2}, "O 2p": {"electrons_per_atom": 5.2, "centre_eV": -2.58, "lower_mark_eV": -5.6, "upper_mark_eV": -0.5}}, "shares_within_0.3_eV_of_the_valence_band_top_percent": {"O 2p": 98, "the rest": 2}, "shares_within_0.3_eV_of_the_conduction_band_bottom_percent": {"O 2p": 3, "Al 3p": 1, "Si 3p": 1, "the rest": 96}, "shares_of_the_highest_filled_state_percent": {"O 2p": 97, "Si 3p": 1, "the rest": 2}, "shares_of_the_lowest_empty_state_percent": {"O 2p": 1, "the rest": 99}}, "structure": {"cell": {"a": 11.449}, "sites": [["Mg", "24c", 0.125, 0, 0.25], ["Al", "16a", 0, 0, 0], ["Si", "24d", 0.375, 0, 0.25], ["O", "96h", 0.033, 0.5506, 0.3467]], "relaxed_in": "r²SCAN", "starting_structure": "a measured one from the Crystallography Open Database"}, "ground_state": {"method": "r²SCAN", "program": "our DFT code", "energy_above_hull_meV_per_atom": 17, "magnetic_order": "none"}, "notes_on_the_results": {"notes": ["The rest of the states lies in shells that aren't named, such as most elements' outer s, or in no orbital, as between the atoms. At the conduction-band bottom it is so large that the named shells are a poor description. Most metals' empty p shells aren't projected on, so their neighbours' counts and shares take in part of that weight."]}, "run_times": {"this_property": ["Our DFT code, r²SCAN single point with density of states (80 atoms, 3×3×3 k-mesh, 7×7×7 k-mesh for the density of states): 67 s on 16 vCPUs (AMD EPYC)."]}}